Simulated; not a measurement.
{"formula": "Au4Bi", "space_group": "Imma", "property": "electric field gradients and quadrupole couplings", "method": {"name": "r²SCAN", "program": "dft", "known_error": "These runs use's own PAW data, which differ from the ground state's."}, "notes": ["Spin–orbit coupling is left out, which can move the gradients at and beside Au and Bi. In our tests it moved some heavy elements' by next to nothing, and Bi's in Bi₂Se₃ by over half."], "caution": "The crystal's structure or ground state is in some doubt; see the notes after the results.", "values": {"sites": {"Au1": {"Vzz_1e21_V_per_m2": 12.0, "asymmetry": 0.73, "isotope": "197Au", "quadrupole_coupling_size_MHz": 158, "highest_NQR_line_MHz": 86.0}, "Au2": {"Vzz_1e21_V_per_m2": -2.54, "asymmetry": 0.46, "isotope": "197Au", "quadrupole_coupling_size_MHz": 33.7, "highest_NQR_line_MHz": 17.4}, "Au3": {"Vzz_1e21_V_per_m2": 3.96, "asymmetry": 0.5, "isotope": "197Au", "quadrupole_coupling_size_MHz": 52.3, "highest_NQR_line_MHz": 27.2}, "Bi": {"Vzz_1e21_V_per_m2": -13.5, "asymmetry": 0.11, "Vzz_axis": "along b", "isotope": "209Bi", "quadrupole_coupling_size_MHz": 138, "highest_NQR_line_MHz": 22.9}}}, "structure": {"cell": {"a": 4.805, "b": 5.894, "c": 14.223}, "sites": [["Au", "4a", 0, 0, 0], ["Au", "4e", 0, 0.25, 0.3692], ["Au", "8h", 0, -0.0008, 0.8045], ["Bi", "4e", 0, 0.25, 0.586]], "relaxed_in": "r²SCAN", "starting_structure": "a calculated one from the Alexandria database"}, "ground_state": {"method": "r²SCAN", "program": "dft", "energy_above_hull_meV_per_atom": 86, "magnetic_order": "none"}, "notes_on_the_results": {"notes": ["The gradients are for atoms at rest. Vzz is the tensor's principal value of largest size. A coupling is the size of eQVzz/h, for the isotope's tabulated quadrupole moment Q (Stone, IAEA, INDC(NDS)-0833, 2021, and for Bi arXiv:2503.19488). A site's number counts its element's sites in the structure's order.", "By Löwdin's projections in the DFT code, Bi's p orbital along the axis of Vzz holds 1.10 electrons, and the two across it 1.08 each on average. These counts move charge from anions to cations, so they compare only between sites with like neighbours, and to about 0.03 electron. In our tests an imbalance of under 0.2 electron followed the gradient poorly.", "The gradient at Au1, Au2 and Au3 is less sure than the known error says. Those of linear gold(I) were 11 to 38% too small, and those of square-planar gold(III) up to 1.9 mm/s off, most of all where the measured one is near zero.", "At Au1, Au2 and Au3, a coarser mesh of k-points may change the gradient by up to a quarter, or by 0.04 × 10²¹ V/m² where it is small.", "The remaining notes are on the crystal's structure and ground state.", "Started from a learned potential's guess instead, DFT relaxes the crystal into another form, with space group Imma and 20.60 Å³ per atom, which is 34 meV per atom lower, and which the energy above the hull doesn't count."]}, "run_times": {"this_property": ["r²SCAN single point with electric field gradients (10 atoms, 1,920 k-points): 84 s on 16 vCPUs (Intel Xeon).", "r²SCAN single point with electric field gradients on a coarser k-mesh as a check (10 atoms, 1,125 k-points): 2.1 min on 4 vCPUs (Intel Xeon).", "r²SCAN single point (10 atoms, 480 k-points): 27 s on 4 vCPUs (AMD EPYC).", "Together these used 33 vCPU-minutes."]}}